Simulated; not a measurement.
{"formula": "C6H6MnO6S", "space_group": "Pnma", "property": "Bader charges", "method": {"name": "r²SCAN+rVV10, with Bader's analysis of the density", "program": "our DFT code", "known_error": "In our tests on over 100 crystals, our DFT code's and VASP's mean charges of an element differed by 0.01 e in the median, and by about 0.3 e at most, in perchlorates, where our DFT code's match a calculation with all the electrons."}, "notes": ["Sites are numbered by element in the order of the structure's list, and are given only where an element's atoms differ by 0.05 e or more.", "A Bader charge is not an oxidation state: in a salt it's usually smaller, and in an alloy it also counts how the atoms share the space.", "Our own script averages the atoms' charges, and gives any maximum of the density on a bond between two like atoms of a non-metal or metalloid to those atoms.", "The remaining notes are on the crystal's structure and ground state.", "Without a U, the gap in r²SCAN+rVV10 of a compound with moments on an open d shell can be several times too narrow.", "r²SCAN+rVV10 can choose the wrong magnetic order, or give one to a crystal that really has none."], "structure": {"cell": {"a": 7.032, "b": 17.912, "c": 6.869}, "sites": [["Mn", "4a", 0, 0, 0], ["H", "8d", 0.0907, 0.0644, 0.3641], ["H", "8d", 0.1085, 0.5282, 0.6486], ["H", "8d", 0.2119, 0.6763, 0.8414], ["C", "8d", 0.2125, 0.1034, 0.7088], ["C", "8d", 0.2364, 0.7109, 0.9682], ["C", "8d", 0.2315, 0.1817, 0.6521], ["O", "8d", 0.0179, 0.5584, 0.7236], ["O", "8d", 0.1694, 0.0881, 0.8818], ["O", "8d", 0.2625, 0.5536, 0.0762], ["S", "4c", 0.2033, 0.25, 0.8243]], "relaxed_in": "r²SCAN+rVV10", "starting_structure": "a measured one from the Crystallography Open Database"}, "values": {"mean_charges_e": {"Mn": 1.62, "H": 0.46, "C": 0.49, "O": -1.28, "S": 0.38}, "charges_of_unlike_sites_e": {"H1": 0.63, "H2": 0.63, "H3": 0.11, "C1": 1.69, "C2": 0.01, "C3": -0.24}, "mean_basin_volumes_Å3": {"Mn": 9.7, "H": 3.4, "C": 9.2, "O": 16.2, "S": 24.2}}, "ground_state": {"method": "r²SCAN+rVV10", "program": "our DFT code", "energy_above_hull_meV_per_atom": 133, "magnetic_order": "antiferromagnetic"}, "notes_on_the_results": {"notes": ["The basins leave out 4% of the cell, where the density is under 0.001 electrons per bohr³."]}, "run_times": {"this_property": ["Our DFT code, r²SCAN+rVV10 single point with Bader charges (80 atoms, 60 k-points, spin-polarised): 2.1 min on 16 vCPUs (AMD EPYC)."]}}